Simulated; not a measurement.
{"formula": "YScPd2Ga2", "space_group": "P-3m1", "property": "relaxed structure and formation energy", "method": {"name": "r²SCAN", "program": "dft", "known_error": "On alloys and other crystals with few anions or none in our tests, it missed measured formation enthalpies by 0.05 eV per atom and volumes by 1.5% on average. Its competing phases and elements may have used any of our builds. Put on one zero, their energies agreed within 0.13 meV per atom in nine of ten, but about one magnetic run in fifty ended in another state."}, "notes": ["A learned potential took the relaxation's first steps, and DFT finished it. No distortion of lower symmetry was looked for, except any that an order of spins or orbitals brings, so the crystal may be unstable against one.", "The hull is built from a list of measured and predicted phases of these elements, in the same method. Most of those were relaxed by a learned potential and then loosely by DFT, which in a few left the potential's cell as it was.", "In our tests the cohesive energies of 22 transition metals missed by 0.4 eV per atom on average, and a compound carries its elements' errors in proportion.", "The states at the Fermi level are averaged over about 0.1 eV.", "Our list of phases has no other structure of this formula, so none was compared."], "values": {"formation_energy_eV_per_atom": -0.91, "energy_above_hull_meV_per_atom": 8, "cohesive_energy_eV_per_atom": 4.58, "band_gap_eV": 0.0, "states_at_fermi_level_per_eV_per_atom": 0.52, "unenhanced_sommerfeld_coefficient_mJ_per_K2_per_mol_of_atoms": 1.22, "density_g_per_cm3": 7.22, "volume_Å3_per_atom": 18.63, "magnetic_order": "none", "dimensions_of_bonding": 3, "is_polar": false, "nearest_neighbours_Å": {"Pd–Ga": 2.55, "Sc–Pd": 2.92, "Y–Ga": 3.16}, "neighbours": {"Y": "6 Ga at 3.16 Å, 6 Pd at 3.16 Å and 2 Sc at 3.31 Å", "Sc": "6 Pd at 2.92 Å, 6 Ga at 2.93 Å and 2 Y at 3.31 Å", "Pd": "4 Ga (3 at 2.55 and 1 at 2.88 Å), 3 Sc at 2.92 Å and 3 Y at 3.16 Å", "Ga": "4 Pd (3 at 2.55 and 1 at 2.88 Å), 3 Sc at 2.93 Å and 3 Y at 3.16 Å"}, "shortest_distances_of_other_pairs_Å": {"Pd–Pd": 3.84, "Ga–Ga": 3.85}, "lowest_mixture_of_other_formulas": [{"formula": "ScPdGa", "space_group": "Pnma", "share_of_atoms": 0.5, "formation_energy_eV_per_atom": -0.892, "structure_is_from": "the Materials Project"}, {"formula": "YPdGa", "space_group": "Pnma", "share_of_atoms": 0.5, "formation_energy_eV_per_atom": -0.944, "structure_is_from": "the Materials Project"}], "energy_above_that_mixture_meV_per_atom": 8}, "structure": {"cell": {"a": 4.413, "c": 6.626}, "sites": [["Y", "1a", 0, 0, 0], ["Sc", "1b", 0, 0, 0.5], ["Pd", "2d", "1/3", "2/3", 0.2832], ["Ga", "2d", "1/3", "2/3", 0.7182]], "relaxed_in": "r²SCAN", "before_relaxation": {"source": "a calculated one from the Alexandria database", "space_group": "P-3m1", "cell": {"a": 4.46, "c": 6.573}, "sites": [["Y", "1a", 0, 0, 0], ["Sc", "1b", 0, 0, 0.5], ["Pd", "2d", "1/3", "2/3", 0.2796], ["Ga", "2d", "1/3", "2/3", 0.7194]]}}, "notes_on_the_results": {"notes": ["The formation energy is relative to hcp Y (ferromagnetic in r²SCAN, unlike the real metal; the moments lower that metal by about 40 meV per Y atom), hcp Sc (ferromagnetic in r²SCAN, unlike the real metal; the moments lower that metal by about 40 meV per Sc atom), fcc Pd (ferromagnetic in r²SCAN, unlike the real metal; the moments lower that metal by about 10 meV per Pd atom) and α-Ga.", "No lower state came from starting with parallel or opposed spins."]}, "run_times": {"relaxation_and_ground_state": ["The learned potential PET-MAD, first guess at the structure, which DFT may not use (6 atoms): 12 s on 4 vCPUs (AMD EPYC).", "r²SCAN single point, 8 runs: from 8 s (6 atoms, 100 k-points, spin-polarised) to 17 s (12 atoms, 192 k-points, spin-polarised, light settings) on 4 vCPUs (AMD EPYC), summing to 87 s.", "r²SCAN single point, 2 runs (12 atoms, spin-polarised, light settings): 14 s (192 k-points) and 16 s (256 k-points) on 16 vCPUs (AMD EPYC).", "r²SCAN relaxation (6 atoms, 450 k-points, 7 steps): 20 s on 4 vCPUs (AMD EPYC).", "r²SCAN single point with band energies (6 atoms, 450 k-points, bands at 254 k-points): 22 s on 4 vCPUs (AMD EPYC).", "Together these used 17 vCPU-minutes."]}}